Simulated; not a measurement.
{"formula": "LaAuSb2", "space_group": "P4/nmm", "property": "sound speeds, the Debye temperature, and rough estimates of the thermal conductivity", "method": {"name": "Christoffel's equation for sound, starting from the crystal as relaxed in vdW-DF3-opt2", "program": "VASP 6.6.1", "run_in": "vdW-DF3-opt2", "by_quantity": ["Debye temperature, longitudinal speed of sound, transverse speed of sound: vdW-DF3-opt2, from the elastic constants"], "in_general": "The elastic constants, from strained cells in the ground state's own method, give the speeds and the Debye temperature. Cahill's model gives the conductivity of a glass, and Slack's formula a rough one for the crystal, with no scattering calculated and the anharmonicity guessed from Poisson's ratio. In our test on 51 measured crystals, with r²SCAN's elastic constants, Slack's was typically off by a factor of 2.6, either way. The ground state's own program gives the stresses. Our own scripts fit the elastic constants to them, and apply the published formulas."}, "caution": "Some of these results are doubtful; see the notes after them.", "structure": {"origin_choice": 2, "cell": {"a": 4.467, "c": 10.403}, "sites": [["La", "2c", 0.25, 0.25, 0.2513], ["Au", "2a", 0.75, 0.25, 0], ["Sb", "2b", 0.75, 0.25, 0.5], ["Sb", "2c", 0.25, 0.25, 0.826]], "relaxed_in": "vdW-DF3-opt2", "starting_structure": "a measured one from the Crystallography Open Database"}, "values": {"longitudinal_sound_speed_of_a_polycrystal_in_km/s": 3.44, "shear_sound_speed_of_a_polycrystal_in_km/s": 1.78, "Debye_mean_of_the_sound_speeds_in_km/s": 1.98, "highest_sound_speed_in_any_direction_in_km/s": 3.68, "lowest_sound_speed_in_any_direction_in_km/s": 1.53, "acoustic_impedance_of_a_polycrystal_in_MRayl": 31.9, "Debye_temperature_from_the_elastic_constants_in_K": 199, "least_lattice_thermal_conductivity_at_300_K_by_Cahill's_model_in_W/(m_K)": 0.43, "lattice_thermal_conductivity_at_300_K_by_Slack's_formula_in_W/(m_K)": null}, "notes_on_the_results": {"notes": ["Sound, from the elastic constants by VASP's vdW-DF3-opt2: in a polycrystal 3.44 km/s lengthwise and 1.78 in shear, from a bulk modulus of 70.6 GPa, a shear modulus of 29.3 GPa and a density of 9.27 g/cm³. Its acoustic impedance is 31.9 MRayl.", "The three waves' speeds in km/s are 3.50, 2.17 and 1.76 along a; 3.07, 1.76 and 1.76 along c. Over all directions they range from 1.53 to 3.68.", "Debye temperature: 199 K, from a mean speed of 1.98 km/s, which is over the single crystal's directions and weights the slowest waves most.", "Cahill's model gives 0.43 W/(m K) at 300 K for the conductivity that its lattice would have as a glass, which is roughly the least that it could have.", "In vdW-DF3-opt2 it is a metal, whose electrons carry and scatter heat, so Slack's estimate is left out.", "A strain moves atoms by up to 0.07 Å, so a constant may depend on the strain's size."]}, "run_times": {"this_calculation": ["The learned potential PET-OMat, finite-difference Hessian to precondition DFT's relaxation, 5 runs (8 atoms): 9 to 17 s each on 4 vCPUs (Intel Xeon), summing to 67 s.", "VASP, vdW-DF3-opt2 relaxation in a fixed cell for the elastic constants, 5 runs (8 atoms, 1,575 k-points): from 13 min (3 steps) to 79 min (4 steps) on 16 vCPUs (Intel Xeon), summing to 3.5 h.", "VASP, vdW-DF3-opt2 single point for the elastic constants (8 atoms, 1,575 k-points): 6.0 min on 16 vCPUs (Intel Xeon).", "Together these used 58 vCPU-hours."]}}